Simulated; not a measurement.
{"formula": "Ag2AuBi", "space_group": "Cmcm", "property": "optical response and colour of a metal", "method": {"name": "r²SCAN", "program": "dft", "known_error": "In our tests on 21 metals, its reflectance near 633 nm missed the measured one by 4 percentage points in the median, but by 19 to 28 in copper, TiN and AuAl₂, and in an earlier test by 38 in VN."}, "notes": ["The spectrum is that of independent particles, without local fields or spin–orbit coupling. The free electrons' damping isn't calculated, but taken as 0.1 eV. The transitions between bands are smeared by 0.1 eV, and their lifetimes, which would smooth peaks and dips, are left out.", "A reflectance is a flat surface's at normal incidence, and the colour is that of its mirror reflection in daylight. They and ε are means over polarisations. The film is free-standing and has that mean ε, and the sunlight is AM1.5G. The sphere is far smaller than the wavelength, and a value for a range is a mean over photon energy.", "r²SCAN puts the filled d bands of Ag and Au too high, so any transitions from them begin too low, in a true metal by some tenths of an eV.", "The lowest plasmon is taken as the first energy at which ε₁ rises through zero with an ε₂ under 2, or under 5 if that zero is sharp. The strongest peak of energy loss can lie far higher. Over 8 eV ε₁ often grazes zero, so the plasmon can be many eV wide, and another zero could have counted. Its energy hasn't been tested against measurement."], "values": {"unscreened_plasma_energy_of_free_electrons_eV": 5.51, "polarisation_of_plasmon_and_onset": "none, as they are those of the mean ε", "lowest_plasmon_eV": 9.33, "interband_onset_eV": null, "reflectance_percent": {"450 nm": 62, "550 nm": 69, "633 nm": 68, "650 nm": 68}, "permittivity_at_633_nm": {"ε1": -12, "ε2": 27}, "interband_ε2": {"0.5 eV": 68, "0.75 eV": 58, "1 eV": 43, "1.25 eV": 39, "1.5 eV": 30, "2 eV": 26, "3 eV": 11, "5 eV": 4.6}, "plasmonic_quality_−ε1/ε2_at_633_nm": 0.45, "colour_CIELAB": {"L*": 86, "a*": -1, "b*": 5, "C*": 5}, "sunlight_absorbed_by_an_opaque_piece_percent": 31, "daylight_through_a_10_nm_film_percent": 19, "width_of_hyperbolic_range_eV": 0.0, "absorption_of_a_small_sphere_in_water_um2_per_um3": {"400 to 700 nm": 15, "700 to 1350 nm": 3.9}, "mean_interband_ε2_from_800_to_2500_nm": 46}, "structure": {"cell": {"a": 3.369, "b": 11.188, "c": 8.927}, "sites": [["Ag", "8f", 0, 0.1381, 0.0174], ["Au", "4c", 0, 0.7219, 0.25], ["Bi", "4c", 0, 0.4594, 0.25]], "relaxed_in": "r²SCAN", "starting_structure": "a calculated one from the Alexandria database"}, "ground_state": {"method": "r²SCAN", "program": "dft", "energy_above_hull_meV_per_atom": 124, "magnetic_order": "none"}, "notes_on_the_results": {"notes": ["The free electrons' plasma energy is 5.51 eV (5.6 along a, 5.5 along b and 5.5 along c). With the transitions between bands, the lowest plasmon lies at 9.33 eV, where the mean ε₁ rises through zero and ε₂, with the free electrons' part, is 1.7.", "The mean ε₂ of the transitions between bands is already over 1 at 0.3 eV, the lowest energy that is looked at, so no onset is given. A clear window, in which it stays under 1 just above the plasmon, is looked for only where the plasmon lies under 5 eV.", "At 633 nm, depending on the polarisation, it reflects 67% along a, 69% along b and 68% along c, a contrast of 3 points by the unrounded values.", "The absorption of a small sphere of it in water has no strong, clear peak between 0.5 and 5 eV, but rises to 117 μm² per μm³ by 5 eV. The sphere's plasmon needs ε₁ near −3.5 and a small ε₂."]}, "run_times": {"this_property": ["r²SCAN single point with independent-particle optics (8 atoms, 432 k-points, 216-point k-mesh for the optics, 123 bands, k·p interpolation between the k-points): 93 s on 4 vCPUs (AMD EPYC)."]}}